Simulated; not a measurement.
{"formula": "Sr2MnGe2O7", "space_group": "P-42_1m", "property": "relaxed structure and formation energy", "method": {"name": "r²SCAN+U (U = 1.7 eV on Mn)", "program": "dft", "known_error": "On oxides and halides with a U in our tests, it missed measured formation enthalpies by 0.03 eV per atom and volumes by 1% on average. Its competing phases and elements may have used any of our builds. Put on one zero, their energies agreed within 0.13 meV per atom in nine of ten, but about one magnetic run in fifty ended in another state."}, "notes": ["A learned potential took the relaxation's first steps, and DFT finished it. No distortion of lower symmetry was looked for, except any that an order of spins or orbitals brings, so the crystal may be unstable against one.", "The hull is built from a list of measured and predicted phases of these elements, in the same method. Most of those were relaxed by a learned potential and then loosely by DFT, which in a few left the potential's cell as it was.", "The energies of the metals with a U, and of O₂, F₂ and Cl₂, each have a shift that is fitted to measured formation enthalpies.", "A label such as O1 counts that element's sites, in the structure's order.", "The formation energy is relative to fcc Sr (ferromagnetic in r²SCAN, unlike the real metal; the moments lower that metal by about 8 meV per Sr atom), Mn's fitted energy, diamond Ge and O₂'s fitted energy.", "Our list of phases has no other structure of this formula, so none was compared.", "In our tests on oxides of divalent Mn or Ni, the gap in r²SCAN with a U was mostly too narrow, by up to 1.8 eV.", "r²SCAN+U can choose the wrong magnetic order, or give one to a crystal that really has none."], "structure": {"cell": {"a": 8.294, "c": 5.32}, "sites": [["Sr", "4e", 0.1661, 0.6661, 0.4939], ["Mn", "2a", 0, 0, 0], ["Ge", "4e", 0.359, 0.859, 0.0565], ["O", "2c", 0, 0.5, 0.8127], ["O", "4e", 0.3614, 0.8614, 0.7327], ["O", "8f", 0.0806, 0.1843, 0.7835]], "relaxed_in": "r²SCAN+U (U = 1.7 eV on Mn)", "before_relaxation": {"source": "a calculated one from the Materials Project", "space_group": "P-42_1m", "cell": {"a": 8.393, "c": 5.389}, "sites": [["Sr", "4e", 0.1668, 0.6668, 0.4941], ["Mn", "2a", 0, 0, 0], ["Ge", "4e", 0.3592, 0.8592, 0.0568], ["O", "2c", 0, 0.5, 0.8099], ["O", "4e", 0.361, 0.861, 0.7337], ["O", "8f", 0.0809, 0.1843, 0.7832]]}}, "values": {"formation_energy_eV_per_atom": -2.511, "energy_above_hull_meV_per_atom": 0, "band_gap_eV": 2.49, "gap_is_direct": false, "least_direct_gap_eV": 2.51, "density_g_per_cm3": 4.42, "volume_Å3_per_atom": 15.25, "magnetic_order": "antiferromagnetic", "kind_of_order_is_decided_in_this_method": true, "net_moment_μB_per_formula_unit": 0.0, "dimensions_of_bonding": 3, "is_polar": false, "nearest_neighbours_Å": {"Ge–O": 1.72, "Mn–O": 2.03, "Sr–O": 2.57}, "neighbours": {"Sr": "8 O at 2.57 to 2.85 Å", "Mn": "4 O at 2.03 Å [MnO₄ tetrahedron]", "Ge": "4 O (1 at 1.72, 2 at 1.75 and 1 at 1.79 Å) [GeO₄ tetrahedron, angles 99 to 119°]", "O1": "2 Ge at 1.79 Å (134° apart) and 2 Sr at 2.58 Å", "O2": "1 Ge at 1.72 Å and 3 Sr (1 at 2.62 and 2 at 2.81 Å)", "O3": "1 Ge at 1.75 Å, 1 Mn at 2.03 Å (Ge–O–Mn 116°) and 2 Sr at 2.57 and 2.85 Å"}, "shortest_distances_of_other_pairs_Å": {"Mn–Ge": 3.21, "Sr–Ge": 3.25, "Ge–Ge": 3.31, "Sr–Sr": 3.9}, "lowest_mixture_of_other_formulas": [{"formula": "SrGeO3", "space_group": "P-1", "share_of_atoms": 0.833, "formation_energy_eV_per_atom": -2.61, "structure_is_from": "the Materials Project"}, {"formula": "MnO", "space_group": "Fm-3m", "share_of_atoms": 0.167, "formation_energy_eV_per_atom": -1.97, "structure_is_from": "the Materials Project"}], "energy_above_that_mixture_meV_per_atom": -7}, "measured": ["The measured magnetic order is antiferromagnetic, in a G-type pattern (quoted by Kawamata et al., arXiv:2410.22741, 2024).", "A real order can be non-collinear, or repeat over a longer distance than any of the few arrangements that are calculated.", "Measured: band gap 3.5 eV (powder, diffuse reflectance)."], "notes_on_the_results": {"notes": ["Through its 8 O, Sr shares a face with 1 Sr, edges with 4 Sr and 3 Ge, and corners with 4 Mn and 3 Ge. Through its 4 O, Mn shares corners with 8 Sr and 4 Ge. Through its 4 O, Ge shares edges with 3 Sr, and corners with 3 Sr, 2 Mn and 1 Ge (Ge–O–Ge 134°).", "The relaxed crystal is itself among the listed phases, and the Materials Project or the COD lists a sample in its space group.", "Occupations of the d shells' natural orbitals, out of 1 for each spin, with U = 1.7 eV on Mn: Mn, majority 1.00 × 2, 0.99 × 3 and minority 0.08, 0.07 × 2, 0.04, 0.03.", "The band gap is indirect, from M to Γ. The least direct gap lies at Γ."]}, "run_times": {"relaxation_and_ground_state": ["r²SCAN+U single point, 5 runs (24 atoms, spin-polarised): from 23 s (24 k-points, light settings) to 73 s (175 k-points) on 4 vCPUs, summing to 3.7 min.", "r²SCAN+U single point, 5 runs (spin-polarised): from 14 s (48 atoms, 16 k-points, light settings) to 25 s (24 atoms, 175 k-points) on 16 vCPUs (AMD EPYC), summing to 89 s.", "r²SCAN+U relaxation (24 atoms, 24 k-points, spin-polarised, 5 steps): 27 s on 4 vCPUs (AMD EPYC 9R45).", "r²SCAN+U single point with band energies (24 atoms, 175 k-points, bands at 43 k-points, spin-polarised): 4 s on one H100 GPU.", "r²SCAN+U single point with band energies (24 atoms, 175 k-points, bands at 6 k-points, spin-polarised): 37 s on 16 vCPUs (Intel Xeon).", "Together these used 50 vCPU-minutes and 4 s of an H100."]}}